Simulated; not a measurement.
{"formula": "ScRu", "space_group": "Pm-3m", "property": "relaxed structure and ground state", "method": {"name": "LDA", "program": "dft", "in_general": "The crystal is relaxed with density functional theory in a plane-wave PAW code, using LDA, the local density approximation, with spin. DFT starts from a learned potential's guess (PET-MAD or PET-OMat) where that lies near the starting structure, and from the starting structure too where the guess goes far. A few collinear magnetic orders are tried wherever a moment survives, and the relaxation keeps the starting symmetry unless such an order lowers it. All this is at 0 K, for perfectly ordered crystals, without zero-point energy, spin–orbit coupling, a Hubbard U or long-range dispersion forces.", "caveats": ["Its PAW files were made for PBE, and in tests two programs' LDA formation energies typically differed by 0.01 eV per atom, and by 0.02 in oxides."]}, "values": {"volume_Å3_per_atom": 15.39, "density_g_per_cm3": 7.88, "formation_energy_eV_per_atom": -0.536, "band_gap_eV": 0.0, "magnetic_order": "none"}, "structure": {"cell": {"a": 3.134}, "sites": [["Sc", "1a", 0, 0, 0], ["Ru", "1b", 0.5, 0.5, 0.5]], "relaxed_in": "LDA", "starting_structure": "a measured one from the Crystallography Open Database", "before_relaxation": {"space_group": "Pm-3m", "cell": {"a": 3.203}, "sites": [["Sc", "1a", 0, 0, 0], ["Ru", "1b", 0.5, 0.5, 0.5]]}}, "measured": ["Measured at an unlisted temperature: a = 3.203 Å (Transactions of the Metallurgical Society of AIME 224, 1082, 1962; COD 1523180). The relaxed volume is 6.3% smaller."], "notes_on_the_results": {"notes": ["Relaxed ScRu: space group Pm-3m, 2 atoms in the primitive cell, 15.39 Å³ per atom, 7.88 g/cm³", "Neighbours: Sc has 8 Ru at 2.71 Å and 6 Sc at 3.13 Å. Ru has 8 Sc at 2.71 Å and 6 Ru at 3.13 Å.", "Formation energy: −0.536 eV per atom, from hcp Sc (space group P6_3/mmc) and hcp Ru (space group P6_3/mmc).", "Magnetism: no moments. No lower state came from starting with parallel or opposed spins.", "Band gap (LDA): none, so it is a metal. The density of states at the Fermi level, averaged over about 0.1 eV, is 0.89 per eV per atom."]}, "run_times": {"this_calculation": ["LDA single point, 12 runs: from 1 s (2 atoms, 2,048 k-points, light settings) to 12 s (4 atoms, 1,024 k-points, spin-polarised, light settings) on 4 vCPUs, summing to 62 s.", "LDA relaxation, 2 runs (2 atoms): 5 s (2,916 k-points, 5 steps) and 6 s (6,912 k-points, 2 steps) on 4 vCPUs.", "LDA single point with band energies (2 atoms, 1,458 k-points, bands at 231 k-points): 2 s on 4 vCPUs (Intel Xeon).", "Together these used 5.0 vCPU-minutes."]}}